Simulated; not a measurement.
{"material": "amorphous Si₉₀Al₁₀ oxynitride with 90% N", "nominal_atomic_percent": {"Al": 4.26, "N": 51.62, "O": 5.74, "Si": 38.38}, "how_its_cells_were_made": "The learned potential PET-MAD-S 1.6 cooled 6 melts of about 101 atoms (starting temperature 3700 to 4300 K) at 81 to 94 K/ps, with its pressure corrected to DFT's, to 45% of their starting temperature, and then to 300 K in a few ps. VASP, in r²SCAN+rVV10 without spin, then relaxed each glass's atoms and volume at 0 K. Springs kept the hot anions from pairing. So fast a quench leaves more disorder than a real glass has, and the composition may really crystallise or unmix.", "cell": "Number 2 of 6. One cell's values scatter about the glass's.", "atoms_in_the_cell": {"Al": 4, "N": 52, "O": 6, "Si": 39}, "structure": {"method": "A learned potential's quench, last relaxed in r²SCAN+rVV10 by our DFT code.", "cubic_cell_side_angstrom": 10.316, "positions_angstrom": {"Al": [[7.99, 5.66, 7.68], [2.4, 3.42, 3.07], [4.58, 8.46, 5.54], [4.7, 9.31, 0.86]], "N": [[5.42, 10.26, 5.17], [0.51, 4.03, 0.09], [7.5, 6.21, 9.43], [4.6, 1.99, 9.08], [7.08, 3.22, 7.81], [9.32, 6.5, 3.78], [1.79, 2.48, 8.45], [3.82, 2.98, 1.94], [8.18, 3.89, 4.59], [10.17, 6.81, 9.46], [0.09, 8.72, 4.88], [6.0, 8.16, 6.83], [5.29, 3.38, 5.34], [8.67, 4.37, 1.93], [8.58, 7.84, 1.21], [2.81, 4.53, 4.53], [8.75, 6.99, 6.55], [4.97, 8.06, 3.77], [2.57, 2.11, 5.81], [2.71, 9.44, 5.14], [8.2, 9.73, 6.15], [6.42, 0.65, 7.91], [7.14, 2.46, 0.14], [7.47, 9.05, 3.11], [4.03, 5.91, 2.03], [4.72, 6.49, 9.04], [1.18, 1.36, 0.74], [5.15, 9.51, 9.45], [5.35, 0.16, 2.2], [6.3, 5.55, 6.88], [2.05, 7.43, 3.27], [2.33, 6.98, 0.17], [1.08, 6.32, 5.61], [0.74, 0.26, 6.78], [7.4, 1.75, 5.29], [3.41, 4.33, 10.04], [5.95, 4.77, 0.77], [4.05, 3.95, 7.34], [5.86, 7.78, 1.11], [8.04, 8.61, 8.65], [1.39, 5.21, 2.44], [9.42, 1.9, 9.25], [6.94, 6.21, 3.12], [1.78, 8.15, 7.8], [1.9, 5.56, 8.26], [6.35, 2.78, 2.76], [0.64, 2.87, 2.88], [7.55, 10.21, 0.22], [3.6, 0.04, 7.15], [9.4, 4.6, 8.13], [9.87, 2.56, 6.58], [1.07, 10.08, 2.64]], "O": [[3.04, 9.49, 0.93], [3.75, 6.91, 6.5], [3.84, 1.49, 3.87], [0.75, 9.22, 10.17], [9.07, 1.33, 1.76], [9.76, 1.06, 4.49]], "Si": [[0.31, 5.2, 9.09], [8.43, 1.34, 0.27], [1.2, 7.85, 9.46], [3.38, 3.19, 8.74], [9.88, 7.12, 5.31], [4.65, 0.39, 8.4], [4.32, 4.39, 1.17], [8.27, 5.14, 3.46], [0.12, 4.15, 1.78], [1.81, 5.85, 4.11], [5.4, 6.86, 2.64], [4.86, 1.79, 2.57], [6.83, 0.44, 6.12], [5.84, 9.53, 3.56], [6.03, 6.3, 10.21], [3.16, 5.88, 9.43], [8.98, 2.41, 5.14], [0.71, 2.39, 9.81], [0.31, 1.31, 2.32], [6.31, 2.25, 8.97], [7.75, 8.28, 6.96], [5.76, 4.0, 6.89], [7.12, 3.65, 1.38], [8.2, 7.46, 2.89], [8.9, 3.02, 7.97], [5.26, 6.74, 7.41], [6.66, 3.0, 4.41], [9.8, 10.12, 5.62], [3.62, 0.7, 5.34], [1.19, 1.92, 6.89], [6.81, 9.66, 9.09], [2.08, 6.65, 6.97], [1.51, 8.94, 3.88], [3.57, 3.55, 5.69], [7.36, 9.03, 1.39], [8.63, 7.39, 9.85], [2.41, 6.55, 1.83], [2.11, 9.55, 6.86], [1.59, 10.06, 0.97]]}}, "density": {"method": "The volume that VASP's r²SCAN+rVV10 gave after the learned potential's quench.", "known_error": "It was 4% from the measured density (root mean square) in 45 oxide glasses and dense films.", "g_per_cm3": 3.07}, "thermal_conductivity": {"method": "Calculated by the harmonic theory of Allen and Feldman, in r²SCAN+rVV10 without spin, by our plane-wave PAW DFT code. That relaxed the cell's atoms again at its volume, to 0.003 eV/Å, and found its force constants by perturbation theory, at 500 eV and Γ. They were interpolated to 4×4×4 wavevectors, with the long-ranged forces of the Born charges. A mode's diffusivity sums its couplings to the others by the heat flux, and we gave that sum's delta function a Gaussian's standard deviation of 1.8 meV, which is four spacings of the lower half of the modes. The modes have Bose–Einstein statistics, and the structure is frozen at every temperature. Anharmonicity, the long free paths of sound waves, any electrons' heat and a film's interfaces are left out.", "known_error": "It usually reads low, and it failed its check on films. For about 55 bulk oxide glasses at room temperature, it gave a median 0.8 of the measured value, and 0.65 to 1.1 for eight in ten. About a quarter of those were measured as diffusivities, which we multiplied by our own heat capacities. For 19 oxide and nitride films the median was 0.8 too, but that range was 0.5 to 1.6, and it predicted the changes between one laboratory's films no better than assuming none. In–Zn and In–Ga–Zn oxides read 0.45 to 0.75, and no oxide of Hf or Zr could be checked. Other temperatures are nearly unchecked, and the cold values can be much lower still, as Si₃N₄'s was at 100 K.", "cautions": ["Some of these results are doubtful; see the notes after them."], "at_300_k_w_per_m_k": 1.46, "along_x_y_and_z_at_300_k_w_per_m_k": [1.51, 1.47, 1.41], "by_temperature_w_per_m_k": {"100 K": 0.507, "150 K": 0.844, "200 K": 1.11, "250 K": 1.31, "300 K": 1.46, "400 K": 1.67, "500 K": 1.79, "600 K": 1.87}, "notes_on_the_results": {"cautions": ["In this cell, halving or doubling the Gaussian changes the value at 100 K by 16%."]}}, "dielectric_response": {"method": "Perturbation theory in r²SCAN+rVV10 by our DFT code, on a shifted 2×2×2 mesh, with the ions' part from the harmonic modes at Γ. One soft mode can dominate that part in a cell.", "known_error": "These weren't themselves checked against measurements. In 356 oxide cells both constants were a median 2% above those of a method in VASP, whose static constant erred by about 25% against measured oxides. That one was 1.6 to 1.8 times too high for five of nine films with much La or Zr, and only 0.4 to 0.6 of the four highest measured constants, those of Nb₂O₅, SrTa₂O₆, LaLuO₃ and a bismuth borate.", "electronic_dielectric_constant": 3.99, "static_dielectric_constant": 8.61, "mean_born_charges_e": {"Al": 2.89, "N": -2.45, "O": -2.09, "Si": 3.29}}, "run_times": ["r²SCAN+rVV10 relaxation, perturbation theory with a field and Allen–Feldman sums in our DFT code (101 atoms): 296 s on 16 vCPUs (AMD EPYC)."]}